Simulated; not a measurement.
{"material": "amorphous SiO₂/largely crystalline HfO₂ with an oxide layer of 75% Ca and 25% Sn", "family": "dipole layers between amorphous silica and largely crystalline hafnia", "design": {"dopant": "Sn", "codopant": "Ca", "share": 75}, "added_cations_1e14_per_cm2": {"Ca": 5.44, "Sn": 1.81}, "method": "Learned potentials made this structure. NEP89 quenched the two films, and PET-MAD relaxed them, and then, with every mass set to 25 u, melted the middle of the stack at 5000 K, held it at 3200 K for 4.5 ps, cooled it to 1400 K in 9 ps and then to 100 K, and relaxed it. r²SCAN at 500 eV (PAW, Γ point, dipole correction) then relaxed it for up to 12 steps, towards 0.12 eV/Å. Atoms tagged 0 stayed where the potentials put them, and those tagged 2 moved as one body. The undoped stacks' and crystalline oxides' values were calculated beforehand in the DFT code, with the same PAW files. A threshold shift is the vacuum step of a blank, which is the same stack with a layer of HfO₂, less this stack's.", "check_against_measurements": "This method missed its check: for six elements, differences between mean shifts were 0.32 V off, where 0.25 was allowed and predicting no change gives 0.44. That supports a large change's direction, and not its size. The other quantities are unchecked. No measured shift was compared for Ca. No measured shift was compared for Sn.", "limits": "There is no silicon channel, gate metal or fixed charge, and the layer was put at the interface by hand. The potentials have no explicit long-range electrostatics. PET-MAD's energies favour large dipoles more than r²SCAN's do, so it probably exaggerates differences between layers. The slab's free faces can set its gap. The melt's height is fixed by an assumed volume for each oxide, which the added thickness mostly repeats.", "note": "This is one small glass. Its step scatters from glass to glass by 0.6 to 1.2 V, depending on the layer, so only the mean of many is a prediction. A state's shares are as the DFT code divides it among the atoms, and another division would give other shares.", "zero_of_the_shifts": "The blank only adds HfO₂ to HfO₂, which should shift nothing, yet its vacuum step lies 0.26 ± 0.05 V from that of the stack with no layer, for an unknown cause. So the zero of these shifts is unsure by about that much, and those from the blank were mostly more negative than the measured ones.", "threshold_shift_of_all_cells_V": {"mean": -0.666, "standard_error": 0.08, "cells": 123, "mean_from_the_stack_with_no_layer": -0.394}, "r2SCAN": {"vacuum_step_hafnia_less_silica_eV": -1.913, "slab_gap_eV": 2.469, "highest_filled_state_shares": {"Si": 0.04, "O": 0.94, "Hf": 0.0, "Ca": 0.02, "Sn": 0.0}, "lowest_empty_state_shares": {"Si": 0.0, "O": 0.57, "Hf": 0.16, "Ca": 0.05, "Sn": 0.22}, "threshold_shift_V": 0.385, "largest_force_left_eV_per_angstrom": 0.08, "dopants": {"Ca": {"effective_coordination_number": 4.87, "oxygen_bond_angstrom": 2.373, "share_of_its_oxygens_on_Si": 0.5, "share_of_its_oxygens_on_Hf": 0.62}, "Sn": {"effective_coordination_number": 5.17, "oxygen_bond_angstrom": 2.04, "share_of_its_oxygens_on_Si": 0.0, "share_of_its_oxygens_on_Hf": 1.0}}, "Si_O_Si_bridges": 42, "oxygens_on_one_Si": 12, "O_O_bonds": 0}, "structure_from_the_learned_potentials": {"cell_angstrom": [10.5, 10.5, 29.0], "elements": "Si O O O O O O O O O Si O Si O O Si Si Si O O O O Si O O O O O Si O O Si O O O Si Si O O O O O O O O Si O Si O O Si Si Si O Si Si Si Si O O Si O O Si O O O Si O O Si O O O Hf Hf Hf O O Hf Hf O O O O Hf O O O Hf O O Hf O O O Hf O O Hf Hf Hf O Hf O O O O Hf O Hf O O O Hf Hf O O O O Hf O Hf O Hf O O O O Hf O O O O O O O Hf O O O O Hf Hf O O O Ca O O O Sn Ca O Ca Sn O Ca O O Ca Ca", "tags": "101111111000101100001001001001001111110001001000101111111000110011000111211211111111222211121212121221211221222221112122212122121222112111211222111111111111111111", "positions_angstrom": [[5.257, 5.179, 11.985], [1.604, 3.578, 8.705], [8.37, 9.671, 9.826], [0.273, 0.561, 11.448], [7.413, 8.068, 11.857], [5.48, 9.744, 10.847], [8.893, 0.68, 17.878], [4.379, 5.998, 10.871], [4.382, 1.551, 10.085], [5.848, 6.997, 9.068], [1.526, 3.075, 7.172], [8.261, 9.441, 5.441], [9.897, 1.832, 11.189], [1.726, 1.472, 7.107], [9.657, 8.189, 13.879], [4.833, 0.864, 15.854], [8.939, 3.014, 6.087], [4.393, 4.19, 7.114], [9.164, 0.213, 7.564], [5.529, 4.785, 6.056], [4.662, 5.584, 13.406], [5.599, 0.946, 6.269], [9.341, 0.075, 5.946], [4.242, 10.146, 16.728], [7.541, 5.536, 7.625], [2.897, 3.779, 6.508], [1.317, 1.822, 14.085], [0.413, 10.182, 5.684], [8.28, 0.438, 8.884], [1.45, 6.834, 12.551], [4.138, 5.215, 8.347], [7.196, 8.347, 6.073], [0.146, 3.26, 10.973], [5.374, 8.747, 13.327], [2.768, 3.625, 10.932], [2.612, 0.906, 13.66], [2.056, 8.746, 9.309], [9.725, 2.44, 15.539], [1.435, 9.415, 7.924], [3.192, 10.084, 6.036], [8.231, 4.339, 5.384], [8.874, 1.704, 9.915], [5.116, 2.912, 7.81], [6.744, 0.899, 8.599], [8.333, 6.619, 9.806], [7.1, 5.345, 6.066], [7.702, 2.66, 7.111], [7.386, 6.855, 8.569], [2.902, 9.812, 10.201], [7.171, 6.848, 5.385], [1.369, 3.959, 10.224], [4.344, 6.473, 9.314], [3.897, 2.535, 11.27], [6.889, 5.496, 11.791], [4.391, 10.431, 9.865], [7.966, 6.639, 11.37], [6.328, 9.323, 12.201], [1.708, 10.411, 6.668], [7.702, 8.119, 7.602], [9.097, 1.572, 5.295], [10.476, 2.756, 14.087], [9.583, 6.509, 11.825], [4.488, 10.1, 8.265], [6.295, 1.896, 7.408], [0.828, 8.115, 10.262], [5.095, 3.508, 11.881], [5.653, 8.899, 6.091], [4.717, 10.113, 6.656], [10.487, 3.394, 6.598], [1.075, 5.543, 10.213], [0.656, 6.743, 11.164], [3.128, 7.519, 9.037], [4.683, 6.016, 23.705], [1.516, 6.018, 19.835], [5.369, 6.022, 18.088], [6.121, 9.519, 22.178], [10.452, 6.373, 14.067], [5.848, 5.58, 16.151], [6.295, 0.482, 15.312], [7.688, 0.806, 19.567], [2.291, 7.914, 19.502], [6.565, 4.199, 18.1], [6.04, 0.783, 18.363], [6.37, 6.062, 19.927], [2.241, 6.018, 23.653], [0.871, 2.518, 22.173], [9.933, 9.518, 23.704], [5.007, 0.769, 21.887], [3.947, 7.453, 18.45], [7.913, 1.148, 14.342], [8.985, 8.149, 17.639], [10.256, 7.768, 21.89], [5.082, 9.38, 18.393], [5.008, 7.767, 21.891], [6.425, 7.857, 17.897], [10.257, 4.269, 21.889], [7.961, 4.354, 19.577], [2.241, 2.518, 23.646], [7.084, 3.153, 14.805], [8.787, 4.266, 23.282], [6.124, 2.518, 22.183], [5.184, 2.712, 18.507], [9.933, 6.017, 23.704], [7.819, 7.783, 19.476], [3.49, 9.731, 19.544], [5.007, 4.266, 21.89], [2.282, 0.765, 21.691], [0.954, 0.749, 17.929], [0.872, 6.018, 22.178], [2.241, 9.521, 23.651], [3.535, 4.265, 23.279], [7.492, 2.52, 23.66], [7.535, 4.263, 21.697], [6.448, 2.577, 20.113], [2.202, 4.103, 19.455], [10.056, 2.462, 17.623], [7.534, 0.773, 21.698], [1.066, 2.487, 20.118], [7.534, 7.767, 21.696], [4.682, 9.517, 23.702], [3.535, 0.766, 23.276], [8.955, 6.086, 19.505], [6.121, 6.016, 22.18], [3.986, 4.587, 18.556], [3.536, 7.766, 23.28], [7.492, 9.521, 23.651], [6.352, 9.422, 20.045], [2.285, 4.269, 21.692], [1.009, 9.558, 20.087], [8.786, 7.767, 23.28], [9.935, 2.516, 23.702], [10.256, 0.767, 21.886], [8.774, 6.085, 15.361], [1.062, 3.84, 17.867], [4.682, 2.515, 23.705], [1.13, 6.988, 15.432], [8.93, 2.582, 19.452], [2.147, 0.795, 19.603], [7.492, 6.019, 23.653], [9.029, 10.356, 15.173], [8.957, 4.242, 17.483], [2.284, 7.767, 21.696], [0.872, 9.518, 22.177], [8.787, 0.767, 23.281], [3.482, 2.268, 19.406], [3.257, 1.5, 12.311], [3.828, 1.369, 14.671], [9.465, 9.357, 11.702], [4.859, 2.35, 16.587], [0.214, 4.315, 13.918], [8.842, 9.544, 19.887], [7.637, 4.602, 16.006], [4.844, 3.734, 14.672], [7.356, 0.009, 12.721], [0.615, 9.313, 15.139], [10.168, 9.624, 18.352], [9.364, 2.162, 12.924], [7.931, 8.368, 15.412], [1.143, 8.261, 17.929], [2.326, 9.846, 13.808], [10.461, 6.215, 17.452], [3.448, 7.7, 13.495]]}, "structure_after_r2SCAN": {"cell_angstrom": [10.5, 10.5, 29.0], "elements": "Si O O O O O O O O O Si O Si O O Si Si Si O O O O Si O O O O O Si O O Si O O O Si Si O O O O O O O O Si O Si O O Si Si Si O Si Si Si Si O O Si O O Si O O O Si O O Si O O O Hf Hf Hf O O Hf Hf O O O O Hf O O O Hf O O Hf O O O Hf O O Hf Hf Hf O Hf O O O O Hf O Hf O O O Hf Hf O O O O Hf O Hf O Hf O O O O Hf O O O O O O O Hf O O O O Hf Hf O O O Ca O O O Sn Ca O Ca Sn O Ca O O Ca Ca", "tags": "101111111000101100001001001001001111110001001000101111111000110011000111211211111111222211121212121221211221222221112122212122121222112111211222111111111111111111", "positions_angstrom": [[5.25, 5.22, 11.946], [1.604, 3.578, 8.705], [8.351, 9.672, 9.822], [0.246, 0.597, 11.46], [7.406, 8.081, 11.854], [5.454, 9.75, 10.864], [8.838, 0.934, 17.737], [4.358, 6.016, 10.843], [4.414, 1.579, 10.065], [5.848, 6.997, 9.068], [1.526, 3.075, 7.172], [8.261, 9.441, 5.441], [9.871, 1.862, 11.166], [1.726, 1.472, 7.107], [9.686, 8.278, 13.818], [4.758, 1.035, 15.732], [8.939, 3.014, 6.087], [4.393, 4.19, 7.114], [9.164, 0.213, 7.564], [5.529, 4.785, 6.056], [4.665, 5.687, 13.35], [5.599, 0.946, 6.269], [9.341, 0.075, 5.946], [4.141, 10.343, 16.616], [7.541, 5.536, 7.625], [2.897, 3.779, 6.508], [1.239, 1.876, 13.986], [0.413, 10.182, 5.684], [8.28, 0.438, 8.884], [1.464, 6.888, 12.526], [4.138, 5.215, 8.347], [7.196, 8.347, 6.073], [0.145, 3.273, 10.948], [5.439, 8.795, 13.378], [2.768, 3.664, 10.919], [2.542, 0.969, 13.577], [2.064, 8.763, 9.299], [9.67, 2.574, 15.44], [1.435, 9.415, 7.924], [3.192, 10.084, 6.036], [8.231, 4.339, 5.384], [8.868, 1.714, 9.887], [5.116, 2.912, 7.81], [6.744, 0.899, 8.599], [8.346, 6.63, 9.797], [7.1, 5.345, 6.066], [7.702, 2.66, 7.111], [7.386, 6.855, 8.569], [2.895, 9.839, 10.19], [7.171, 6.848, 5.385], [1.365, 3.98, 10.212], [4.341, 6.485, 9.289], [3.884, 2.558, 11.237], [6.884, 5.51, 11.756], [4.39, 10.454, 9.858], [7.965, 6.659, 11.354], [6.342, 9.356, 12.196], [1.708, 10.411, 6.668], [7.702, 8.119, 7.602], [9.097, 1.572, 5.295], [10.429, 2.846, 13.99], [9.587, 6.547, 11.806], [4.488, 10.1, 8.265], [6.295, 1.896, 7.408], [0.831, 8.138, 10.243], [5.06, 3.543, 11.894], [5.653, 8.899, 6.091], [4.717, 10.113, 6.656], [10.487, 3.394, 6.598], [1.071, 5.563, 10.209], [0.661, 6.773, 11.146], [3.135, 7.54, 9.025], [4.638, 6.276, 23.524], [1.46, 6.279, 19.639], [5.314, 6.271, 17.9], [6.077, 9.779, 21.997], [10.449, 6.448, 14.016], [5.816, 5.821, 15.986], [6.219, 0.639, 15.213], [7.628, 1.051, 19.399], [2.234, 8.176, 19.303], [6.517, 4.43, 17.905], [5.977, 1.02, 18.219], [6.318, 6.295, 19.742], [2.197, 6.278, 23.473], [0.827, 2.778, 21.992], [9.889, 9.778, 23.524], [4.962, 1.029, 21.706], [3.894, 7.7, 18.294], [7.887, 1.251, 14.295], [8.954, 8.355, 17.515], [10.211, 8.028, 21.709], [5.025, 9.601, 18.248], [4.964, 8.027, 21.71], [6.38, 8.098, 17.718], [10.213, 4.529, 21.708], [7.9, 4.59, 19.407], [2.197, 2.778, 23.465], [7.021, 3.279, 14.734], [8.743, 4.526, 23.101], [6.08, 2.778, 22.002], [5.124, 2.959, 18.346], [9.889, 6.277, 23.524], [7.774, 8.024, 19.302], [3.432, 9.972, 19.396], [4.963, 4.526, 21.71], [2.238, 1.025, 21.51], [0.905, 0.998, 17.763], [0.828, 6.279, 21.998], [2.197, 9.781, 23.47], [3.49, 4.525, 23.098], [7.448, 2.78, 23.48], [7.491, 4.523, 21.517], [6.395, 2.842, 19.939], [2.167, 4.357, 19.274], [10.027, 2.704, 17.519], [7.49, 1.033, 21.517], [1.008, 2.737, 19.928], [7.49, 8.027, 21.516], [4.638, 9.777, 23.521], [3.491, 1.026, 23.095], [8.9, 6.32, 19.366], [6.077, 6.276, 22.0], [3.946, 4.832, 18.389], [3.492, 8.026, 23.099], [7.447, 9.781, 23.47], [6.303, 9.658, 19.878], [2.24, 4.529, 21.511], [0.943, 9.814, 19.908], [8.742, 8.027, 23.1], [9.891, 2.776, 23.521], [10.211, 1.027, 21.706], [8.718, 6.208, 15.22], [1.034, 4.097, 17.693], [4.638, 2.775, 23.524], [1.114, 7.02, 15.408], [8.877, 2.821, 19.322], [2.101, 1.044, 19.426], [7.448, 6.279, 23.472], [8.979, 10.448, 15.122], [8.909, 4.456, 17.356], [2.24, 8.027, 21.515], [0.828, 9.778, 21.996], [8.743, 1.027, 23.1], [3.423, 2.521, 19.238], [3.194, 1.487, 12.206], [3.745, 1.524, 14.558], [9.469, 9.374, 11.663], [4.767, 2.524, 16.46], [0.21, 4.393, 13.801], [8.787, 9.791, 19.729], [7.559, 4.764, 15.88], [4.754, 3.856, 14.571], [7.373, 0.041, 12.694], [0.598, 9.372, 15.119], [10.102, 9.876, 18.186], [9.305, 2.245, 12.85], [7.826, 8.467, 15.218], [1.104, 8.556, 17.721], [2.312, 9.907, 13.787], [10.418, 6.406, 17.364], [3.47, 7.792, 13.444]]}, "run_times": ["melt and quench of 2 cells with the learned potential PET-MAD, 64 runs (162 atoms): 1,901 to 6,134 s each on 4 vCPUs (AMD EPYC, Intel Xeon).", "r²SCAN relaxation, 128 runs (162 atoms): 123 to 1,045 s each on 16 vCPUs (AMD EPYC, Intel Xeon).", "HSE06 single point, 4 runs (162 atoms): 644 to 1,051 s each on 16 vCPUs (Intel Xeon)."]}